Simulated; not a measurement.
{"formula": "PbSc2S4", "space_group": "Pnma", "property": "infrared spectrum", "method": {"name": "r²SCAN, from the harmonic vibrations at Γ and the Born charges", "program": "dft", "known_error": "In our tests of r²SCAN on 200 measured infrared and Raman lines of 41 crystals, half of the frequencies were within 1.6% and nine in ten within 7%, soft ones worst, but no intensity was compared with a measurement."}, "notes": ["By symmetry, the optical modes are 14Ag + 7B1g + 14B2g + 7B3g, seen in Raman spectra alone; 13B1u + 6B2u + 13B3u, seen in infrared spectra alone; and 7Au, seen in neither.", "Only a few kinds of bond are examined in naming a mode's motion, so it may also stretch others.", "The lines are at their harmonic, transverse frequencies. Stability away from Γ wasn't calculated. Intensities are areas, averaged over directions and for a mole of the formula as it's written. A relative one has the largest as 100, and is null where symmetry forbids the line. Brackets give the direction of the field that is absorbed. Only the main shares of the kinetic energy are given.", "The values leave out spin–orbit coupling.", "The remaining notes are on the crystal's structure and ground state.", "Without spin–orbit coupling, the gap in r²SCAN of a compound of Pb, Bi or Po can be far wider than the real one, as it is in PbTe and Bi₂Te₃.", "With spin–orbit coupling a gap in r²SCAN is usually too narrow, so it needn't be nearer the real one than the gap without."], "caution": "Some of these results are doubtful; see the notes after them.", "structure": {"cell": {"a": 11.753, "b": 3.768, "c": 13.714}, "sites": [["Pb", "4c", 0.2431, 0.25, 0.1705], ["Sc", "4c", 0.0572, 0.25, 0.3885], ["Sc", "4c", 0.083, 0.25, 0.9038], ["S", "4c", 0.0874, 0.25, 0.5725], ["S", "4c", 0.2975, 0.25, 0.8422], ["S", "4c", 0.3789, 0.25, 0.5294], ["S", "4c", 0.4664, 0.25, 0.2841]], "relaxed_in": "r²SCAN", "starting_structure": "a measured one from the Crystallography Open Database"}, "values": {"infrared_active_lines": 32, "strongest_line_cm-1": 276, "its_intensity_km_per_mol": 862, "total_intensity_km_per_mol": 5935, "highest_polar_longitudinal_frequency_cm-1": 385, "lines": [{"frequency_cm-1": 24, "symmetry": "B1g", "relative_intensity": null, "raman_active": true, "kinetic_energy": "Pb 100%"}, {"frequency_cm-1": 26, "symmetry": "Au", "relative_intensity": null, "raman_active": false, "kinetic_energy": "Pb 99%"}, {"frequency_cm-1": 26, "symmetry": "B3g", "relative_intensity": null, "raman_active": true, "kinetic_energy": "Pb 100%"}, {"frequency_cm-1": 31, "symmetry": "Ag", "relative_intensity": null, "raman_active": true, "kinetic_energy": "Pb 96%"}, {"frequency_cm-1": 35, "symmetry": "B2u (∥ b)", "relative_intensity": 13, "raman_active": false, "kinetic_energy": "Pb 51%, S 27%, Sc 22%"}, {"frequency_cm-1": 42, "symmetry": "Ag", "relative_intensity": null, "raman_active": true, "kinetic_energy": "Pb 93%"}, {"frequency_cm-1": 44, "symmetry": "B1u (∥ c)", "relative_intensity": 0, "raman_active": false, "kinetic_energy": "Pb 92%"}, {"frequency_cm-1": 45, "symmetry": "B3u (∥ a)", "relative_intensity": 25, "raman_active": false, "kinetic_energy": "Pb 58%, S 31%"}, {"frequency_cm-1": 48, "symmetry": "B3u (∥ a)", "relative_intensity": 11, "raman_active": false, "kinetic_energy": "Pb 77%"}, {"frequency_cm-1": 59, "symmetry": "B2g", "relative_intensity": null, "raman_active": true, "kinetic_energy": "Pb 90%"}, {"frequency_cm-1": 66, "symmetry": "B2g", "relative_intensity": null, "raman_active": true, "kinetic_energy": "Pb 94%"}, {"frequency_cm-1": 72, "symmetry": "Au", "relative_intensity": null, "raman_active": false, "kinetic_energy": "Sc 50%, S 50%"}, {"frequency_cm-1": 81, "symmetry": "B1u (∥ c)", "relative_intensity": 21, "raman_active": false, "kinetic_energy": "Pb 40%, S 40%, Sc 20%"}, {"frequency_cm-1": 82, "symmetry": "Ag", "relative_intensity": null, "raman_active": true, "kinetic_energy": "S 59%, Sc 38%"}, {"frequency_cm-1": 83, "symmetry": "B3u (∥ a)", "relative_intensity": 9, "raman_active": false, "kinetic_energy": "S 50%, Sc 45%"}, {"frequency_cm-1": 86, "symmetry": "Au", "relative_intensity": null, "raman_active": false, "kinetic_energy": "Sc 57%, S 42%"}, {"frequency_cm-1": 92, "symmetry": "B1u (∥ c)", "relative_intensity": 9, "raman_active": false, "kinetic_energy": "S 49%, Sc 39%"}, {"frequency_cm-1": 94, "symmetry": "B2u (∥ b)", "relative_intensity": 0, "raman_active": false, "kinetic_energy": "Sc 58%, S 41%"}, {"frequency_cm-1": 97, "symmetry": "B1g", "relative_intensity": null, "raman_active": true, "kinetic_energy": "Sc 57%, S 42%"}, {"frequency_cm-1": 110, "symmetry": "B3g", "relative_intensity": null, "raman_active": true, "kinetic_energy": "Sc 68%, S 32%"}, {"frequency_cm-1": 112, "symmetry": "B2g", "relative_intensity": null, "raman_active": true, "kinetic_energy": "S 65%, Sc 35%"}, {"frequency_cm-1": 117, "symmetry": "B3g", "relative_intensity": null, "raman_active": true, "kinetic_energy": "Sc 60%, S 39%"}, {"frequency_cm-1": 123, "symmetry": "B1g", "relative_intensity": null, "raman_active": true, "kinetic_energy": "Sc 68%, S 32%"}, {"frequency_cm-1": 130, "symmetry": "B3u (∥ a)", "relative_intensity": 3, "raman_active": false, "kinetic_energy": "S 77%, Sc 17%"}, {"frequency_cm-1": 139, "symmetry": "B2g", "relative_intensity": null, "raman_active": true, "kinetic_energy": "Sc 52%, S 43%"}, {"frequency_cm-1": 146, "symmetry": "B1u (∥ c)", "relative_intensity": 4, "raman_active": false, "kinetic_energy": "S 60%, Sc 38%"}, {"frequency_cm-1": 149, "symmetry": "Ag", "relative_intensity": null, "raman_active": true, "kinetic_energy": "S 63%, Sc 37%"}, {"frequency_cm-1": 157, "symmetry": "B1u (∥ c)", "relative_intensity": 3, "raman_active": false, "kinetic_energy": "S 93%"}, {"frequency_cm-1": 157, "symmetry": "Ag", "relative_intensity": null, "raman_active": true, "kinetic_energy": "S 94%"}, {"frequency_cm-1": 161, "symmetry": "B1u (∥ c)", "relative_intensity": 3, "raman_active": false, "kinetic_energy": "S 57%, Sc 42%"}, {"frequency_cm-1": 162, "symmetry": "B3u (∥ a)", "relative_intensity": 16, "raman_active": false, "kinetic_energy": "S 77%, Sc 21%"}, {"frequency_cm-1": 168, "symmetry": "B3u (∥ a)", "relative_intensity": 2, "raman_active": false, "kinetic_energy": "S 61%, Sc 39%"}, {"frequency_cm-1": 170, "symmetry": "B2g", "relative_intensity": null, "raman_active": true, "kinetic_energy": "S 64%, Sc 34%"}, {"frequency_cm-1": 176, "symmetry": "B2g", "relative_intensity": null, "raman_active": true, "kinetic_energy": "S 76%, Sc 20%"}, {"frequency_cm-1": 181, "symmetry": "Ag", "relative_intensity": null, "raman_active": true, "kinetic_energy": "S 60%, Sc 39%"}, {"frequency_cm-1": 194, "symmetry": "B1u (∥ c)", "relative_intensity": 52, "raman_active": false, "kinetic_energy": "S 72%, Sc 27%"}, {"frequency_cm-1": 196, "symmetry": "Ag", "relative_intensity": null, "raman_active": true, "kinetic_energy": "Sc 62%, S 37%"}, {"frequency_cm-1": 197, "symmetry": "Au", "relative_intensity": null, "raman_active": false, "kinetic_energy": "S 100%"}, {"frequency_cm-1": 202, "symmetry": "B3u (∥ a)", "relative_intensity": 1, "raman_active": false, "kinetic_energy": "S 64%, Sc 35%"}, {"frequency_cm-1": 205, "symmetry": "B3g", "relative_intensity": null, "raman_active": true, "kinetic_energy": "S 87%", "motion": "stretches Sc–S"}, {"frequency_cm-1": 207, "symmetry": "B2u (∥ b)", "relative_intensity": 46, "raman_active": false, "kinetic_energy": "S 91%", "motion": "stretches Sc–S"}, {"frequency_cm-1": 208, "symmetry": "B1g", "relative_intensity": null, "raman_active": true, "kinetic_energy": "S 76%, Sc 24%", "motion": "stretches Sc–S"}, {"frequency_cm-1": 214, "symmetry": "B2u (∥ b)", "relative_intensity": 92, "raman_active": false, "kinetic_energy": "S 62%, Sc 38%", "motion": "stretches Sc–S"}, {"frequency_cm-1": 214, "symmetry": "B2g", "relative_intensity": null, "raman_active": true, "kinetic_energy": "S 55%, Sc 44%"}, {"frequency_cm-1": 217, "symmetry": "Au", "relative_intensity": null, "raman_active": false, "kinetic_energy": "S 92%", "motion": "stretches Sc–S"}, {"frequency_cm-1": 219, "symmetry": "B2u (∥ b)", "relative_intensity": 50, "raman_active": false, "kinetic_energy": "S 90%", "motion": "stretches Sc–S"}, {"frequency_cm-1": 222, "symmetry": "Au", "relative_intensity": null, "raman_active": false, "kinetic_energy": "S 58%, Sc 42%", "motion": "stretches Sc–S"}, {"frequency_cm-1": 223, "symmetry": "B3g", "relative_intensity": null, "raman_active": true, "kinetic_energy": "S 95%"}, {"frequency_cm-1": 224, "symmetry": "B1g", "relative_intensity": null, "raman_active": true, "kinetic_energy": "S 97%"}, {"frequency_cm-1": 226, "symmetry": "B2g", "relative_intensity": null, "raman_active": true, "kinetic_energy": "S 77%, Sc 22%"}, {"frequency_cm-1": 231, "symmetry": "B1g", "relative_intensity": null, "raman_active": true, "kinetic_energy": "S 89%", "motion": "stretches Sc–S"}, {"frequency_cm-1": 231, "symmetry": "Ag", "relative_intensity": null, "raman_active": true, "kinetic_energy": "S 76%, Sc 23%"}, {"frequency_cm-1": 233, "symmetry": "B3g", "relative_intensity": null, "raman_active": true, "kinetic_energy": "S 82%, Sc 18%", "motion": "stretches Sc–S"}, {"frequency_cm-1": 239, "symmetry": "Au", "relative_intensity": null, "raman_active": false, "kinetic_energy": "S 57%, Sc 43%", "motion": "stretches Sc–S"}, {"frequency_cm-1": 241, "symmetry": "B2u (∥ b)", "relative_intensity": 48, "raman_active": false, "kinetic_energy": "S 59%, Sc 41%", "motion": "stretches Sc–S"}, {"frequency_cm-1": 243, "symmetry": "B3g", "relative_intensity": null, "raman_active": true, "kinetic_energy": "S 65%, Sc 35%", "motion": "stretches Sc–S"}, {"frequency_cm-1": 243, "symmetry": "B1g", "relative_intensity": null, "raman_active": true, "kinetic_energy": "S 64%, Sc 36%", "motion": "stretches Sc–S"}, {"frequency_cm-1": 243, "symmetry": "Ag", "relative_intensity": null, "raman_active": true, "kinetic_energy": "S 74%, Sc 26%", "motion": "stretches Sc–S"}, {"frequency_cm-1": 247, "symmetry": "B3u (∥ a)", "relative_intensity": 37, "raman_active": false, "kinetic_energy": "S 78%, Sc 22%", "motion": "stretches Sc–S"}, {"frequency_cm-1": 247, "symmetry": "B2g", "relative_intensity": null, "raman_active": true, "kinetic_energy": "S 72%, Sc 28%", "motion": "stretches Sc–S"}, {"frequency_cm-1": 259, "symmetry": "B1u (∥ c)", "relative_intensity": 23, "raman_active": false, "kinetic_energy": "S 59%, Sc 41%", "motion": "stretches Sc–S"}, {"frequency_cm-1": 259, "symmetry": "B3u (∥ a)", "relative_intensity": 2, "raman_active": false, "kinetic_energy": "S 65%, Sc 35%", "motion": "stretches Sc–S"}, {"frequency_cm-1": 261, "symmetry": "Ag", "relative_intensity": null, "raman_active": true, "kinetic_energy": "S 54%, Sc 46%", "motion": "stretches Sc–S"}, {"frequency_cm-1": 263, "symmetry": "B1u (∥ c)", "relative_intensity": 20, "raman_active": false, "kinetic_energy": "S 78%, Sc 22%", "motion": "stretches Sc–S"}, {"frequency_cm-1": 263, "symmetry": "B2g", "relative_intensity": null, "raman_active": true, "kinetic_energy": "S 71%, Sc 29%", "motion": "stretches Sc–S"}, {"frequency_cm-1": 276, "symmetry": "B1u (∥ c)", "relative_intensity": 100, "raman_active": false, "kinetic_energy": "S 54%, Sc 45%", "motion": "stretches Sc–S"}, {"frequency_cm-1": 277, "symmetry": "B3u (∥ a)", "relative_intensity": 90, "raman_active": false, "kinetic_energy": "S 53%, Sc 46%", "motion": "stretches Sc–S"}, {"frequency_cm-1": 279, "symmetry": "Ag", "relative_intensity": null, "raman_active": true, "kinetic_energy": "S 70%, Sc 30%", "motion": "stretches Sc–S"}, {"frequency_cm-1": 289, "symmetry": "Ag", "relative_intensity": null, "raman_active": true, "kinetic_energy": "S 67%, Sc 32%", "motion": "stretches Sc–S"}, {"frequency_cm-1": 291, "symmetry": "B2g", "relative_intensity": null, "raman_active": true, "kinetic_energy": "Sc 53%, S 47%", "motion": "stretches Sc–S"}, {"frequency_cm-1": 308, "symmetry": "B1u (∥ c)", "relative_intensity": 0, "raman_active": false, "kinetic_energy": "S 87%", "motion": "stretches Sc–S"}, {"frequency_cm-1": 312, "symmetry": "B2g", "relative_intensity": null, "raman_active": true, "kinetic_energy": "S 87%", "motion": "stretches Sc–S"}, {"frequency_cm-1": 313, "symmetry": "Ag", "relative_intensity": null, "raman_active": true, "kinetic_energy": "S 64%, Sc 36%", "motion": "stretches Sc–S"}, {"frequency_cm-1": 314, "symmetry": "B3u (∥ a)", "relative_intensity": 0, "raman_active": false, "kinetic_energy": "S 55%, Sc 44%", "motion": "stretches Sc–S"}, {"frequency_cm-1": 332, "symmetry": "B3u (∥ a)", "relative_intensity": 1, "raman_active": false, "kinetic_energy": "S 92%", "motion": "stretches Sc–S"}, {"frequency_cm-1": 333, "symmetry": "B2g", "relative_intensity": null, "raman_active": true, "kinetic_energy": "S 66%, Sc 33%", "motion": "stretches Sc–S"}, {"frequency_cm-1": 333, "symmetry": "B1u (∥ c)", "relative_intensity": 0, "raman_active": false, "kinetic_energy": "S 57%, Sc 42%", "motion": "stretches Sc–S"}, {"frequency_cm-1": 352, "symmetry": "Ag", "relative_intensity": null, "raman_active": true, "kinetic_energy": "S 79%, Sc 20%", "motion": "stretches Sc–S"}, {"frequency_cm-1": 358, "symmetry": "B2g", "relative_intensity": null, "raman_active": true, "kinetic_energy": "S 69%, Sc 30%", "motion": "stretches Sc–S"}, {"frequency_cm-1": 359, "symmetry": "B1u (∥ c)", "relative_intensity": 6, "raman_active": false, "kinetic_energy": "S 62%, Sc 38%", "motion": "stretches Sc–S"}, {"frequency_cm-1": 367, "symmetry": "B3u (∥ a)", "relative_intensity": 0, "raman_active": false, "kinetic_energy": "S 52%, Sc 48%", "motion": "stretches Sc–S"}]}, "ground_state": {"method": "r²SCAN", "program": "dft", "energy_above_hull_meV_per_atom": 0, "magnetic_order": "none"}, "notes_on_the_results": {"notes": ["The second strongest line, at 214 cm⁻¹, is 92% as strong as the strongest, so a small error could make them change places.", "The Born charges, as means over directions and each element's atoms, are 4.19 for Pb, 4.04 for Sc and −3.07 for S. A line's dipole needn't follow from the mean Born charges, since their principal values run from 3.12 to 4.50 for Sc and from −3.77 to −2.38 for S."]}, "run_times": {"this_property": ["r²SCAN DFPT Γ-point phonons, permittivity and Born charges with their ground state (28 atoms, 24 k-points, further k-points of its own for the field's response): 2.1 min on 16 vCPUs (AMD EPYC).", "r²SCAN DFPT Γ-point phonons with their ground state (28 atoms, 108 k-points): 3.2 min on 16 vCPUs (AMD EPYC).", "Together these used 86 vCPU-minutes."]}}